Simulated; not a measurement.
{"material": "Pnma Co₂Si(100) on Cmcm Zr₃AlN(010)", "family": "joints between two conductors", "design": {"substrate": "Zr3AlN", "film": "Co2Si", "fit": 1}, "method": "One abrupt interface between two stoichiometric slabs in vacuum, at 0 K, with the film strained to the substrate. Indices are on the axes of each space group's standard setting. Each crystal was relaxed beforehand in r²SCAN+rVV10 in VASP. The learned potential PET-MAD ranked its faces and endings, and with D3 chose the arrangement, and but for magnetic metals and some other magnets set the film's thinning and inner displacements and each slab's far face, which DFT holds as they are. r²SCAN+rVV10 in our DFT code (PAW, 480 eV, dipole correction) relaxed up to 6 Å on each side of the interface, and the same atoms of each slab alone, for up to three pairs of endings. The values are those of the pair with the highest work of separation less the cost of its two cuts, which is the potential's less what the bare slabs gain in DFT.", "check_against_measurements": {"summary": "The works were compared with published values for 30 pairs. The 6 pairs of solid elements, whose values rest on estimated surface energies, were 0.27 J/m² off (root mean square), but the 24 of a metal on a carbide, nitride or boride, mostly measured as liquid drops and then raised by 28% (the median by which the solid metals' calculated surface energies exceed their liquids' measured surface tensions), were 1.3 J/m² too high on average, and their differences hardly beat predicting none (1.15 against 1.26 J/m²). The work functions of 41 faces, nearly all of elements, were 0.31 eV off, and 0.11 eV too low on average. Works between other compounds, and the distance, are unchecked. About a fifth of the library was added after this comparison: most of its magnets, ordered alloys and semimetals, every crystal of over 24 atoms, and those with Pr, Nd or a noble gas.", "properties": {"work of separation": {"bar": "missed, with an error in a change of 1.18 J/m², against a bar of 0.45 and 1.44 for predicting no change", "least_change_taken_as_resolved": "1.45 J/m²"}, "contact potential": {"bar": "missed, with an error in a change of 0.41 eV, against a bar of 0.30 and 0.82 for predicting no change", "least_change_taken_as_resolved": "0.45 eV"}}}, "warnings": ["Co₂Si is taken to have no magnetic order, and so has no spin here, whether or not r²SCAN would give it a moment.", "Nothing tests how far the two crystals would react in time, or whether this interface could be grown. Other faces, endings or oxygen contents can give very different values."], "caution": "Some of these results are doubtful; see the notes after them.", "substrate": {"formula": "Zr3AlN", "space_group": "Cmcm", "lattice_lengths_A": [3.361, 11.527, 8.983], "face": "(010)", "cells_in_the_ending": 1, "outer_planes_before_relaxing": "Zr₂, Zr at 0.9 Å, N₂ at 1.5 Å, Zr at 2.0 Å", "on_the_relaxed_bare_face": "each element's outermost atom lies at a depth of 0.0 Å for Zr, 1.3 Å for N and 4.2 Å for Al", "bare_work_function_eV": 3.99}, "film": {"formula": "Co2Si", "space_group": "Pnma", "lattice_lengths_A": [4.798, 3.659, 6.982], "face": "(100)", "cells_in_the_ending": 1, "outer_planes_before_relaxing": "Co, Co at 0.4 Å, CoSi at 1.1 Å, CoSi at 1.7 Å", "on_the_relaxed_bare_face": "each element's outermost atom lies at a depth of 0.0 Å for Co and 0.8 Å for Si", "note": "The lattice lengths are the unstrained crystal's, and the bare levels the strained film's.", "bare_work_function_eV": 4.1}, "fit": "5 cells of Co₂Si(100) on 4 of Zr₃AlN(010), with [001] along [100], in 120.8 Å² and 230 atoms; the film is strained by −1.8% and −3.7% in the plane and +2.5% along its normal", "values": {"work_of_separation_J_per_m2": 5.09, "shortest_distance_across_A": 2.41, "contact_potential_eV": 0.12}, "standard_errors": {"work_of_separation_J_per_m2": 0.07, "contact_potential_eV": 0.16, "shortest_distance_across_A": 0.02}, "definitions": {"work_of_separation_J_per_m2": "The energy to part the interface into two relaxed slabs, with the film still strained.", "shortest_distance_across_A": "The shortest distance between an atom of the substrate and one of the film.", "contact_potential_eV": "The film's work function less the substrate's, on the bare faces that join.", "standard_errors": "Rough allowances for tied endings, a field in a slab, charge in r²SCAN's bands or a semimetal's gap on the k-mesh. They aren't statistical, and leave out the method's own error."}, "search": ["the learned potential PET-MAD, with D3's dispersion, relaxed 72 placings of 9 pairs of endings, and has a work of separation of 5.24 J/m² for this one", "Zr₃AlN ends, before relaxing and in one cell of its face, in Zr₂, Zr at 0.9 Å, N₂ at 1.5 Å, Zr at 2.0 Å", "Co₂Si ends, before relaxing and in one cell of its face, in Co, Co at 0.4 Å, CoSi at 1.1 Å, CoSi at 1.7 Å"], "other_endings": ["in the same DFT with Co₂Si ending in Co, CoSi at 0.7 Å, CoSi at 1.3 Å, Co at 2.0 Å, which ranks 0.06 J/m² behind: contact potential +0.44 eV and work of separation 4.94 J/m², with a bare work function of 4.42 eV for Co₂Si and Co–Zr nearest across (its joined cell's furthest atom, of Co, moved 0.71 Å)", "in the same DFT with Co₂Si ending in CoSi, CoSi at 0.7 Å, Co at 1.4 Å, Co at 1.8 Å, which ranks 0.54 J/m² behind: contact potential +0.72 eV and work of separation 4.57 J/m², with a bare work function of 4.70 eV for Co₂Si and Co–Zr nearest across (its joined cell's furthest atom, of Si, moved 1.01 Å)", "another pair of endings ties with the first, in this ranking or in the potential's alone, so its values could have come first"], "bonding": "shortest distance across 2.41 Å (Co–Zr, the film's atom first); contacts within 1.17 times their covalent radii and 0.7 Å of both atoms' shortest: Co–Zr 34.8 per nm² at 2.41–3.16 Å, Si–Zr 6.6 per nm² at 2.78–2.84 Å", "structure": {"cell_A": [[6.722, 0.0, 0.0], [0.0, 17.965, 0.0], [0.0, 0.0, 38.4]], "symbols": "Al Al Zr Zr Zr N N Zr Zr Zr Al Al Zr Zr Zr N N Zr Zr Zr Al Al Zr Zr Zr N N Zr Zr Zr Al Al Zr Zr Zr N N Zr Zr Zr Al Al Zr Zr Zr N N Zr Zr Zr Al Al Zr Zr Zr N N Zr Zr Zr Al Al Zr Zr Zr N N Zr Zr Zr Al Al Zr Zr Zr N N Zr Zr Zr Co Si Si Co Co Co Co Si Si Co Co Co Co Si Si Co Co Co Co Si Si Co Co Co Co Si Si Co Co Co Co Si Si Co Co Co Co Si Si Co Co Co Co Si Si Co Co Co Co Si Si Co Co Co Co Si Si Co Co Co Co Si Si Co Co Co Co Si Si Co Co Co Co Si Si Co Co Co Co Si Si Co Co Co Co Si Si Co Co Co Co Si Si Co Co Co Co Si Si Co Co Co Co Si Si Co Co Co Co Si Si Co Co Co Co Si Si Co Co Co Co Si Si Co Co Co Co Si Si Co Co Co Co Si Si Co Co Co Co Si Si Co Co Co Co Si Si Co Co Co", "substrate_atoms": 80, "positions_from_the_learned_potential_A": [[1.68, 6.73, 7.66], [6.72, 2.25, 7.83], [6.72, 8.58, 9.1], [6.72, 4.89, 9.1], [1.68, 2.24, 10.09], [1.68, 17.95, 10.56], [1.68, 4.5, 10.56], [1.68, 6.74, 11.09], [0.0, 0.37, 12.03], [6.72, 4.12, 12.03], [0.02, 6.73, 13.4], [1.68, 2.24, 13.43], [1.69, 8.59, 14.86], [1.69, 4.89, 14.87], [0.02, 2.22, 15.72], [6.68, 17.95, 16.29], [0.04, 4.44, 16.29], [3.47, 6.74, 16.85], [1.62, 0.42, 17.88], [1.77, 4.14, 17.86], [1.68, 15.71, 7.66], [6.72, 11.23, 7.83], [6.72, 17.56, 9.1], [6.72, 13.87, 9.1], [1.68, 11.23, 10.09], [1.68, 8.97, 10.56], [1.68, 13.48, 10.56], [1.68, 15.72, 11.09], [0.0, 9.36, 12.03], [6.72, 13.1, 12.03], [6.71, 15.72, 13.39], [1.68, 11.23, 13.43], [1.65, 17.52, 14.89], [1.65, 13.92, 14.89], [0.03, 11.26, 15.73], [0.04, 9.03, 16.29], [6.68, 13.49, 16.29], [3.32, 15.72, 17.16], [1.77, 9.34, 17.85], [1.63, 13.05, 17.88], [5.04, 6.73, 7.66], [3.36, 2.25, 7.83], [3.36, 8.58, 9.1], [3.36, 4.89, 9.1], [5.04, 2.24, 10.09], [5.04, 17.95, 10.56], [5.04, 4.5, 10.56], [5.04, 6.74, 11.09], [3.36, 0.37, 12.03], [3.36, 4.12, 12.03], [3.38, 6.74, 13.42], [5.04, 2.24, 13.44], [5.09, 8.59, 14.86], [5.09, 4.89, 14.87], [3.34, 2.26, 15.72], [3.29, 0.02, 16.28], [3.41, 4.5, 16.31], [0.05, 6.74, 17.07], [4.94, 0.55, 17.7], [5.1, 3.93, 17.8], [5.04, 15.71, 7.66], [3.36, 11.23, 7.83], [3.36, 17.56, 9.1], [3.36, 13.87, 9.1], [5.04, 11.23, 10.09], [5.04, 8.97, 10.56], [5.04, 13.48, 10.56], [5.04, 15.72, 11.09], [3.36, 9.36, 12.03], [3.36, 13.1, 12.03], [3.33, 15.72, 13.38], [5.04, 11.23, 13.44], [4.99, 17.52, 14.85], [4.99, 13.92, 14.86], [3.34, 11.22, 15.72], [3.41, 8.98, 16.31], [3.29, 13.46, 16.29], [6.61, 15.72, 16.97], [5.1, 9.54, 17.8], [4.95, 12.93, 17.71], [2.1, 12.13, 30.74], [4.29, 12.13, 30.54], [1.0, 13.93, 30.08], [5.46, 13.93, 29.9], [3.18, 13.93, 29.38], [0.15, 12.13, 29.03], [4.57, 12.13, 28.29], [2.32, 12.13, 28.26], [5.71, 13.93, 27.66], [1.22, 13.93, 27.61], [3.53, 13.93, 26.91], [6.5, 12.13, 26.56], [2.1, 12.13, 25.95], [4.32, 12.13, 25.75], [0.96, 13.93, 25.31], [5.46, 13.93, 25.14], [3.12, 13.89, 24.49], [0.22, 12.12, 24.12], [4.59, 12.13, 23.5], [2.38, 12.11, 23.21], [5.76, 13.94, 22.91], [1.25, 13.93, 22.7], [3.62, 13.87, 22.04], [6.44, 12.19, 21.7], [2.15, 12.23, 20.91], [4.45, 12.43, 20.43], [0.9, 13.96, 20.45], [5.76, 14.55, 19.39], [3.22, 14.28, 19.63], [6.61, 12.03, 19.33], [2.1, 15.73, 30.74], [4.29, 15.73, 30.54], [1.0, 17.52, 30.08], [5.46, 17.52, 29.9], [3.18, 17.52, 29.38], [0.15, 15.72, 29.03], [4.57, 15.73, 28.29], [2.32, 15.72, 28.26], [5.71, 17.52, 27.66], [1.22, 17.52, 27.61], [3.53, 17.52, 26.91], [6.5, 15.72, 26.56], [2.1, 15.72, 25.95], [4.32, 15.73, 25.75], [0.96, 17.52, 25.31], [5.46, 17.53, 25.14], [3.12, 17.56, 24.49], [0.17, 15.72, 24.14], [4.57, 15.73, 23.42], [2.33, 15.72, 23.5], [5.76, 17.51, 22.91], [1.26, 17.52, 22.71], [3.63, 17.58, 22.04], [6.57, 15.72, 21.66], [2.22, 15.73, 21.28], [4.48, 15.72, 20.93], [0.91, 17.49, 20.45], [5.77, 16.92, 19.4], [3.22, 17.16, 19.62], [1.3, 15.73, 19.01], [2.1, 1.35, 30.74], [4.29, 1.35, 30.54], [1.0, 3.15, 30.08], [5.46, 3.15, 29.9], [3.18, 3.15, 29.38], [0.15, 1.35, 29.03], [4.57, 1.35, 28.29], [2.32, 1.35, 28.26], [5.71, 3.15, 27.66], [1.22, 3.15, 27.61], [3.53, 3.15, 26.91], [6.5, 1.35, 26.56], [2.1, 1.35, 25.95], [4.32, 1.36, 25.75], [0.96, 3.15, 25.31], [5.46, 3.15, 25.14], [3.1, 3.15, 24.46], [0.22, 1.37, 24.12], [4.59, 1.35, 23.5], [2.39, 1.38, 23.2], [5.69, 3.13, 22.87], [1.2, 3.15, 22.61], [3.56, 3.14, 21.97], [6.44, 1.3, 21.69], [2.15, 1.26, 20.91], [4.45, 1.06, 20.42], [0.99, 3.13, 20.34], [5.43, 3.2, 20.45], [3.21, 2.92, 19.54], [6.62, 1.47, 19.32], [2.1, 4.95, 30.74], [4.29, 4.95, 30.54], [1.0, 6.74, 30.08], [5.46, 6.74, 29.9], [3.18, 6.74, 29.38], [0.15, 4.94, 29.03], [4.57, 4.95, 28.29], [2.32, 4.95, 28.26], [5.71, 6.74, 27.66], [1.22, 6.74, 27.61], [3.53, 6.74, 26.91], [6.5, 4.95, 26.56], [2.1, 4.94, 25.95], [4.32, 4.95, 25.75], [0.96, 6.74, 25.31], [5.46, 6.75, 25.14], [3.12, 6.74, 24.44], [0.23, 4.93, 24.13], [4.58, 4.93, 23.5], [2.41, 4.93, 23.17], [5.72, 6.74, 22.93], [1.26, 6.74, 22.72], [3.7, 6.74, 21.79], [6.38, 4.97, 21.75], [2.05, 4.96, 20.9], [4.17, 5.03, 20.23], [0.65, 6.74, 20.66], [4.86, 6.75, 18.95], [2.1, 6.74, 18.97], [6.66, 5.1, 19.43], [2.1, 8.54, 30.74], [4.29, 8.54, 30.54], [1.0, 10.33, 30.08], [5.46, 10.34, 29.9], [3.18, 10.33, 29.38], [0.15, 8.54, 29.03], [4.57, 8.54, 28.29], [2.32, 8.54, 28.26], [5.71, 10.34, 27.66], [1.22, 10.33, 27.61], [3.53, 10.34, 26.91], [6.5, 8.54, 26.56], [2.1, 8.54, 25.95], [4.32, 8.54, 25.75], [0.96, 10.33, 25.31], [5.46, 10.34, 25.14], [3.1, 10.33, 24.46], [0.23, 8.55, 24.12], [4.58, 8.55, 23.5], [2.4, 8.56, 23.17], [5.69, 10.36, 22.87], [1.2, 10.34, 22.6], [3.56, 10.34, 21.96], [6.37, 8.51, 21.75], [2.05, 8.53, 20.9], [4.18, 8.46, 20.25], [1.0, 10.37, 20.33], [5.44, 10.29, 20.45], [3.22, 10.57, 19.53], [6.66, 8.38, 19.43]], "relaxed_positions_A": [[1.68, 6.73, 7.66], [6.72, 2.25, 7.83], [6.72, 8.58, 9.1], [6.72, 4.89, 9.1], [1.68, 2.24, 10.09], [1.68, 17.95, 10.56], [1.68, 4.5, 10.56], [1.68, 6.74, 11.09], [0.0, 0.37, 12.03], [6.72, 4.12, 12.03], [0.02, 6.74, 13.41], [1.68, 2.24, 13.43], [1.7, 8.6, 14.85], [1.7, 4.88, 14.85], [0.05, 2.22, 15.74], [6.69, 17.95, 16.29], [0.04, 4.47, 16.29], [3.46, 6.74, 16.88], [1.69, 0.52, 17.91], [1.78, 4.14, 17.84], [1.68, 15.71, 7.66], [6.72, 11.23, 7.83], [6.72, 17.56, 9.1], [6.72, 13.87, 9.1], [1.68, 11.23, 10.09], [1.68, 8.97, 10.56], [1.68, 13.48, 10.56], [1.68, 15.72, 11.09], [0.0, 9.36, 12.03], [6.72, 13.1, 12.03], [6.71, 15.72, 13.39], [1.68, 11.24, 13.43], [1.66, 17.55, 14.9], [1.66, 13.89, 14.9], [0.05, 11.25, 15.74], [0.04, 9.01, 16.29], [6.69, 13.5, 16.29], [3.32, 15.72, 17.18], [1.78, 9.34, 17.84], [1.69, 12.96, 17.91], [5.04, 6.73, 7.66], [3.36, 2.25, 7.83], [3.36, 8.58, 9.1], [3.36, 4.89, 9.1], [5.04, 2.24, 10.09], [5.04, 17.95, 10.56], [5.04, 4.5, 10.56], [5.04, 6.74, 11.09], [3.36, 0.37, 12.03], [3.36, 4.12, 12.03], [3.39, 6.74, 13.41], [5.05, 2.24, 13.46], [5.09, 8.6, 14.86], [5.09, 4.88, 14.86], [3.33, 2.26, 15.72], [3.3, -0.0, 16.29], [3.41, 4.5, 16.31], [0.06, 6.74, 17.03], [4.96, 0.54, 17.71], [5.12, 3.9, 17.8], [5.04, 15.71, 7.66], [3.36, 11.23, 7.83], [3.36, 17.56, 9.1], [3.36, 13.87, 9.1], [5.04, 11.23, 10.09], [5.04, 8.97, 10.56], [5.04, 13.48, 10.56], [5.04, 15.72, 11.09], [3.36, 9.36, 12.03], [3.36, 13.1, 12.03], [3.34, 15.72, 13.38], [5.05, 11.24, 13.46], [5.01, 17.53, 14.85], [5.01, 13.91, 14.85], [3.33, 11.21, 15.73], [3.41, 8.97, 16.31], [3.3, 13.48, 16.3], [6.64, 15.72, 17.0], [5.12, 9.58, 17.8], [4.96, 12.94, 17.71], [2.08, 12.13, 30.79], [4.28, 12.13, 30.58], [0.98, 13.93, 30.12], [5.45, 13.93, 29.95], [3.17, 13.93, 29.42], [0.13, 12.13, 29.07], [4.55, 12.13, 28.33], [2.31, 12.13, 28.3], [5.69, 13.93, 27.71], [1.2, 13.93, 27.65], [3.52, 13.93, 26.96], [6.48, 12.13, 26.6], [2.08, 12.13, 25.99], [4.31, 12.13, 25.79], [0.95, 13.93, 25.36], [5.45, 13.93, 25.18], [3.09, 13.88, 24.53], [0.22, 12.11, 24.13], [4.57, 12.13, 23.56], [2.38, 12.09, 23.22], [5.73, 13.93, 22.93], [1.22, 13.92, 22.72], [3.6, 13.87, 22.08], [6.4, 12.19, 21.7], [2.12, 12.23, 20.94], [4.4, 12.43, 20.43], [0.89, 13.97, 20.44], [5.73, 14.53, 19.41], [3.18, 14.31, 19.65], [6.55, 12.07, 19.34], [2.08, 15.72, 30.79], [4.28, 15.73, 30.58], [0.98, 17.52, 30.12], [5.45, 17.52, 29.95], [3.17, 17.52, 29.42], [0.13, 15.72, 29.07], [4.55, 15.72, 28.33], [2.31, 15.72, 28.3], [5.69, 17.52, 27.71], [1.2, 17.52, 27.65], [3.52, 17.52, 26.96], [6.48, 15.72, 26.6], [2.08, 15.72, 25.99], [4.31, 15.73, 25.79], [0.95, 17.52, 25.36], [5.45, 17.52, 25.18], [3.1, 17.56, 24.53], [0.15, 15.72, 24.15], [4.54, 15.72, 23.45], [2.31, 15.72, 23.53], [5.73, 17.51, 22.93], [1.22, 17.53, 22.72], [3.6, 17.58, 22.08], [6.55, 15.72, 21.65], [2.2, 15.72, 21.33], [4.46, 15.72, 20.94], [0.89, 17.48, 20.44], [5.73, 16.91, 19.41], [3.18, 17.14, 19.65], [1.25, 15.72, 19.01], [2.08, 1.35, 30.79], [4.28, 1.35, 30.58], [0.98, 3.15, 30.12], [5.45, 3.15, 29.95], [3.17, 3.15, 29.42], [0.13, 1.35, 29.07], [4.55, 1.35, 28.33], [2.31, 1.35, 28.3], [5.69, 3.15, 27.71], [1.2, 3.15, 27.65], [3.52, 3.15, 26.96], [6.48, 1.35, 26.6], [2.08, 1.35, 25.99], [4.31, 1.35, 25.79], [0.95, 3.15, 25.36], [5.45, 3.15, 25.18], [3.07, 3.17, 24.49], [0.22, 1.37, 24.13], [4.57, 1.36, 23.56], [2.38, 1.39, 23.22], [5.68, 3.13, 22.89], [1.18, 3.15, 22.58], [3.56, 3.14, 21.96], [6.4, 1.29, 21.7], [2.12, 1.25, 20.94], [4.4, 1.05, 20.42], [0.99, 3.11, 20.31], [5.45, 3.2, 20.46], [3.21, 2.88, 19.51], [6.55, 1.42, 19.33], [2.08, 4.94, 30.79], [4.28, 4.95, 30.58], [0.98, 6.74, 30.12], [5.45, 6.74, 29.95], [3.17, 6.74, 29.42], [0.13, 4.94, 29.07], [4.55, 4.94, 28.33], [2.31, 4.94, 28.3], [5.69, 6.74, 27.71], [1.2, 6.74, 27.65], [3.52, 6.74, 26.96], [6.48, 4.94, 26.6], [2.08, 4.94, 25.99], [4.31, 4.95, 25.79], [0.95, 6.74, 25.36], [5.45, 6.74, 25.18], [3.08, 6.74, 24.46], [0.24, 4.93, 24.14], [4.57, 4.93, 23.55], [2.42, 4.93, 23.12], [5.71, 6.74, 22.96], [1.25, 6.74, 22.74], [3.71, 6.74, 21.82], [6.37, 4.98, 21.76], [2.03, 4.95, 20.88], [4.13, 5.02, 20.19], [0.62, 6.74, 20.66], [4.84, 6.74, 18.95], [2.03, 6.74, 18.95], [6.63, 5.1, 19.42], [2.08, 8.54, 30.79], [4.28, 8.54, 30.58], [0.98, 10.33, 30.12], [5.45, 10.33, 29.95], [3.17, 10.33, 29.42], [0.13, 8.54, 29.07], [4.55, 8.54, 28.33], [2.31, 8.54, 28.3], [5.69, 10.33, 27.71], [1.2, 10.33, 27.65], [3.52, 10.33, 26.96], [6.48, 8.54, 26.6], [2.08, 8.54, 25.99], [4.31, 8.54, 25.79], [0.95, 10.33, 25.36], [5.45, 10.34, 25.18], [3.07, 10.32, 24.49], [0.24, 8.56, 24.14], [4.57, 8.55, 23.55], [2.42, 8.56, 23.12], [5.68, 10.35, 22.89], [1.18, 10.34, 22.58], [3.56, 10.34, 21.96], [6.37, 8.5, 21.76], [2.03, 8.53, 20.88], [4.14, 8.47, 20.19], [0.99, 10.38, 20.3], [5.45, 10.28, 20.46], [3.22, 10.6, 19.5], [6.63, 8.38, 19.42]], "largest_force_eV_per_A": 0.023}, "notes_on_the_results": {"warnings": ["The joined cell has rearranged, moving an atom of Co in Co₂Si by 1.4 Å, and another search could end elsewhere.", "Co₂Si relaxed to a volume 6% under that of the measured structure from which it started."]}, "run_times": ["structure search with the learned potential PET-MAD and D3 (230 atoms): 930 s on 16 vCPUs (AMD EPYC).", "r²SCAN+rVV10 relaxation of a slab in our DFT code, 7 runs (80 to 230 atoms): 62 to 1,658 s each on 16 vCPUs (AMD EPYC, Intel Xeon).", "r²SCAN+rVV10 single point of a slab in our DFT code, 3 runs (230 atoms): 294 to 400 s each on 60 vCPUs (Intel Xeon).", "r²SCAN+rVV10 single point of a slab in our DFT code, 4 runs (80 to 150 atoms): 30 to 473 s each on 16 vCPUs (AMD EPYC, Intel Xeon)."]}